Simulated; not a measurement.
{"formula": "TlMnFeCl5", "space_group": "P-1", "property": "refractive index and optical absorption", "method": {"name": "r²SCAN+U+rVV10 by independent particles, moved to HSE06's gap, without excitons, local fields, phonons or spin–orbit coupling", "program": "dft", "known_error": "We have no test on magnets, and in our tests on 54 other crystals with direct gaps over 1.2 eV, it missed the refractive index measured below the gap by 3% on average."}, "notes": ["In a magnet one shift for all transitions is crude, and those within an ion's own shell, which colour many such crystals, are missing. If p, d or f levels of Tl form a band edge, spin–orbit coupling mixes them, which can brighten a weak or forbidden transition, though not one that parity forbids, and can shrink the spread between polarisations.", "The onsets share the error of HSE06's gap. In our tests on 44 magnetic insulators of 3d metals, HSE06 missed the measured gap, mostly an edge of absorption, by 0.7 eV on average, and was usually too wide.", "The remaining notes are on the crystal's structure and ground state.", "In our tests on five chlorides and bromides, the gap in r²SCAN with a U was up to 1.5 eV too narrow.", "r²SCAN+U+rVV10 can choose the wrong magnetic order, or give one to a crystal that really has none.", "With a U, an order of the d orbitals can distort a crystal far more than it really does."], "caution": "The crystal's structure or ground state is in some doubt; see the notes after the results.", "values": {"refractive_index_at_long_wavelengths": 1.9, "electronic_permittivity": 3.6, "refractive_index_at_589_nm": 1.94, "refractive_index_at_589_nm_by_polarisation": {"nearly perpendicular to the ab plane": 1.94, "at 6° from b": 1.94, "at 14° from a": 1.95}, "birefringence_at_long_wavelengths": 0.013, "birefringence_at_589_nm": 0.015, "abbe_number": 28, "onset_of_direct_absorption_at_1_per_μm_eV": 3.73, "onset_above_band_gap_eV": 0.25, "onset_of_direct_absorption_at_10_per_μm_eV": 5.28, "direct_absorption_at_589_nm_per_μm": 0, "efficiency_of_an_ideal_solar_cell_0.5_μm_thick_by_direct_absorption_percent": 0.5}, "structure": {"cell": {"a": 6.945, "b": 7.259, "c": 9.155, "alpha": 109.98, "beta": 97.48, "gamma": 107.67}, "sites": [["Tl", "2i", 0.3629, 0.6988, 0.184], ["Mn", "1a", 0, 0, 0], ["Mn", "1b", 0, 0, 0.5], ["Fe", "2i", 0.3006, 0.6512, 0.6906], ["Cl", "2i", 0.0283, 0.1553, 0.7954], ["Cl", "2i", 0.0468, 0.6662, 0.8317], ["Cl", "2i", 0.2821, 0.8479, 0.5399], ["Cl", "2i", 0.2908, 0.3256, 0.5271], ["Cl", "2i", 0.3998, 0.2046, 0.0994]], "relaxed_in": "r²SCAN+U+rVV10 (U = 1.7 eV on Mn and 2.5 eV on Fe)", "starting_structure": "a calculated one from the Alexandria database"}, "ground_state": {"method": "r²SCAN+U+rVV10", "program": "dft", "energy_above_hull_meV_per_atom": 42, "magnetic_order": "antiferromagnetic", "kind_of_order_is_decided_in_this_method": false}, "notes_on_the_results": {"notes": ["Every transition is moved up by 0.73 eV, which makes the least direct gap 3.48 eV, as in HSE06. That is also its band gap.", "The transition across r²SCAN+U+rVV10's least direct gap is forbidden or nearly so: its Kane energy 2|p|²/m is under 0.01 eV. The first transition at that point whose mean Kane energy is 1 eV or more lies 2.68 eV higher.", "Some polarisation reaches 1 per μm at 3.70 eV, and at 4.32 eV all of them do, a spread of 0.62 eV. The first polarisation lies at 51° from a and the last at 28° from c, 52° apart. In between, the strongest absorption falls back to 0.42 per μm, at 4.06 eV.", "Up to 10 eV, the mean ε₂, smoothed by 0.1 eV, has a peak of 5.4 at 7.3 eV.", "The remaining notes are on the crystal's structure and ground state.", "The crystal's relaxation began in space group C2/c with 16 atoms in the primitive cell, and didn't keep that symmetry.", "The magnetic order is undecided, since the lowest states are too close to rank with confidence.", "The gap depends on the order: in r²SCAN+U+rVV10 and on the same k-points, another state, with a net moment of 1.0 μB per formula unit, has a gap that is 0.18 eV narrower."]}, "run_times": {"this_property": ["HSE06 single point with band energies (32 atoms, 12 k-points, bands at 7 k-points, spin-polarised): 3.4 min on 32 vCPUs (Intel Xeon).", "r²SCAN+U+rVV10 single point with independent-particle optics (32 atoms, 64 k-points, 32-point k-mesh for the optics, 343 bands, k·p interpolation between the k-points, spin-polarised): 4.4 min on 16 vCPUs (Intel Xeon).", "r²SCAN+U+rVV10 single point with independent-particle optics (32 atoms, 64 k-points, 1 k-point for the optics, 104 empty bands, spin-polarised): 7.2 min on 16 vCPUs (Intel Xeon).", "Together these used 4.9 vCPU-hours."]}}